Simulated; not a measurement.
{"material": "amorphous Si₀.₈Hf₀.₂O₁.₂₂N₀.₅₂ on GaN", "family": "amorphous insulators on GaN and silicon carbide", "design": {"channel": "GaN", "host": "Si", "guest": "Hf", "share": 0.2, "nitrogen": 0.3}, "what": "one periodic stack of amorphous Si₀.₈Hf₀.₂O₁.₂₂N₀.₅₂ and GaN(0001), with two interfaces", "formula": "Ga120Hf9H18N146O60Si36", "method": "Quenched from the melt with the learned potential PET-MAD, and partly relaxed in r²SCAN with the channel's inner planes held. The barriers use this stack's line-up, HSE06 edges for the channel, and dielectric-dependent PBE0 edges for the vibrating glass. The channel is two mirrored halves, whose backs are capped with hydrogen and face each other across a gap.", "check_against_measurements": {"summary": "Barriers for holes were compared with 18 photoemission values from three groups, mostly of simple oxides on GaN. A change of insulator within one group's values was 0.63 eV off, against 1.03 eV for predicting no change, but among the metal oxides alone it was hardly better than predicting no change. Barriers for electrons failed the same check (1.6 eV off, no better than no change), and oxynitrides, the interface's own dipole and the other properties are unchecked.", "properties": {"barrier for holes": {"bar": "missed, with an error in a change of 0.63 eV, where 0.5 was allowed and predicting no change gives 1.03", "least_change_taken_as_resolved": "0.65 eV"}}, "failed": {"barrier for electrons": "an error in a change of 1.63 eV, against a bar of 0.50 and 1.60 for predicting no change"}}, "known_limit": "Against 12 measured cases on GaN and SiC, ten of this method's conduction edges were within about 0.8 eV, as often high as low. MgO's was about 3 eV too low, and that of an oxide of Al and Ti 1.5 eV too high. So a change in the barrier for electrons between insulators was no better than predicting none.", "caveats": ["By our own rule, a cell is partly crystallised if its cations' strongest Bragg peak is over half a perfect crystal's. Glassy ones have 0.15 to 0.4 of it, and some lie between.", "The hybrid's gaps of these glasses can miss those of real films by about 2 eV either way. Silica's is 9.9 eV against a measured 8.9 (Afanas'ev and Stesmans, 2000), and MgO's barriers on GaN are 2.3 eV for holes and 0.1 for electrons, against a measured 1.2 and 2.8 (Supardan and colleagues, 2019)."], "against_photoemission": "This very pair wasn't compared. In the check's SiO₂ on GaN, the barrier for holes is within 0.1 eV of the median of 2 series of measurements (whose values span 1.2 eV). Nitrogen moves the valence edge, and this design may miss by another amount.", "quench_ps": 13.8, "partly_crystallised": false, "strongest_bragg_peak_of_the_cations": 0.183, "barriers_ev": {"electrons": 2.135, "holes": 1.085}, "r2scan_gap_at_one_k_point_ev": 1.327, "largest_force_left_ev_angstrom": 0.066, "structure_from_learned_potential": {"lattice_angstrom": [[9.567, 5.524, 0.0], [-9.567, 5.524, 0.0], [0.0, 0.0, 46.047]], "sites_fractional": [["Ga", 0.0061, 0.4967, 0.6106], ["Ga", 0.1715, 0.8256, 0.6046], ["Ga", 0.0091, 0.9992, 0.6027], ["Ga", 0.1805, 0.3353, 0.6125], ["Ga", 0.3381, 0.6627, 0.6109], ["Ga", 0.3463, 0.172, 0.6058], ["Ga", 0.5092, 0.5024, 0.6084], ["Ga", 0.6724, 0.8292, 0.6115], ["Ga", 0.4964, 0.9966, 0.6093], ["Ga", 0.6746, 0.3342, 0.6101], ["Ga", 0.8404, 0.6704, 0.6078], ["Ga", 0.8391, 0.1669, 0.6092], ["N", 0.1731, 0.6601, 0.5941], ["N", 0.3345, 0.9978, 0.5936], ["N", 0.1743, 0.1694, 0.5955], ["N", 0.3402, 0.4997, 0.5956], ["N", 0.5051, 0.8329, 0.5973], ["N", 0.5133, 0.3395, 0.5936], ["N", 0.6731, 0.6678, 0.595], ["N", 0.8383, 0.9973, 0.5967], ["N", 0.6663, 0.1611, 0.5959], ["N", 0.8427, 0.5041, 0.5956], ["N", 0.0087, 0.8338, 0.5926], ["N", 0.0117, 0.3322, 0.596], ["Ga", 0.1671, 0.664, 0.5524], ["Ga", 0.334, 0.9998, 0.5517], ["Ga", 0.1687, 0.1694, 0.5523], ["Ga", 0.3337, 0.5, 0.5534], ["Ga", 0.5002, 0.8328, 0.5539], ["Ga", 0.5032, 0.3355, 0.5521], ["Ga", 0.6671, 0.6667, 0.5528], ["Ga", 0.8318, 0.9994, 0.5529], ["Ga", 0.666, 0.1661, 0.5533], ["Ga", 0.8348, 0.5003, 0.5533], ["Ga", 0.0005, 0.8321, 0.5509], ["Ga", 0.0025, 0.334, 0.5537], ["N", 0.0, 0.5, 0.539], ["N", 0.1667, 0.8333, 0.539], ["N", 0.0, 0.0, 0.539], ["N", 0.1667, 0.3333, 0.539], ["N", 0.3333, 0.6667, 0.539], ["N", 0.3333, 0.1667, 0.539], ["N", 0.5, 0.5, 0.539], ["N", 0.6667, 0.8333, 0.539], ["N", 0.5, 0.0, 0.539], ["N", 0.6667, 0.3333, 0.539], ["N", 0.8333, 0.6667, 0.539], ["N", 0.8333, 0.1667, 0.539], ["Ga", 0.0, 0.5, 0.4965], ["Ga", 0.1667, 0.8333, 0.4965], ["Ga", 0.0, 0.0, 0.4965], ["Ga", 0.1667, 0.3333, 0.4965], ["Ga", 0.3333, 0.6667, 0.4965], ["Ga", 0.3333, 0.1667, 0.4965], ["Ga", 0.5, 0.5, 0.4965], ["Ga", 0.6667, 0.8333, 0.4965], ["Ga", 0.5, 0.0, 0.4965], ["Ga", 0.6667, 0.3333, 0.4965], ["Ga", 0.8333, 0.6667, 0.4965], ["Ga", 0.8333, 0.1667, 0.4965], ["N", 0.1667, 0.6667, 0.4826], ["N", 0.3333, 1.0, 0.4826], ["N", 0.1667, 0.1667, 0.4826], ["N", 0.3333, 0.5, 0.4826], ["N", 0.5, 0.8333, 0.4826], ["N", 0.5, 0.3333, 0.4826], ["N", 0.6667, 0.6667, 0.4826], ["N", 0.8333, 1.0, 0.4826], ["N", 0.6667, 0.1667, 0.4826], ["N", 0.8333, 0.5, 0.4826], ["N", 0.0, 0.8333, 0.4826], ["N", 1.0, 0.3333, 0.4826], ["Ga", 0.1667, 0.6667, 0.4401], ["Ga", 0.3333, 1.0, 0.4401], ["Ga", 0.1667, 0.1667, 0.4401], ["Ga", 0.3333, 0.5, 0.4401], ["Ga", 0.5, 0.8333, 0.4401], ["Ga", 0.5, 0.3333, 0.4401], ["Ga", 0.6667, 0.6667, 0.4401], ["Ga", 0.8333, 1.0, 0.4401], ["Ga", 0.6667, 0.1667, 0.4401], ["Ga", 0.8333, 0.5, 0.4401], ["Ga", 0.0, 0.8333, 0.4401], ["Ga", 1.0, 0.3333, 0.4401], ["N", 0.0, 0.5, 0.4262], ["N", 0.1667, 0.8333, 0.4262], ["N", 0.0, 0.0, 0.4262], ["N", 0.1667, 0.3333, 0.4262], ["N", 0.3333, 0.6667, 0.4262], ["N", 0.3333, 0.1667, 0.4262], ["N", 0.5, 0.5, 0.4262], ["N", 0.6667, 0.8333, 0.4262], ["N", 0.5, 0.0, 0.4262], ["N", 0.6667, 0.3333, 0.4262], ["N", 0.8333, 0.6667, 0.4262], ["N", 0.8333, 0.1667, 0.4262], ["Ga", 0.0, 0.5, 0.3837], ["Ga", 0.1667, 0.8333, 0.3837], ["Ga", 0.0, 0.0, 0.3837], ["Ga", 0.1667, 0.3333, 0.3837], ["Ga", 0.3333, 0.6667, 0.3837], ["Ga", 0.3333, 0.1667, 0.3837], ["Ga", 0.5, 0.5, 0.3837], ["Ga", 0.6667, 0.8333, 0.3837], ["Ga", 0.5, 0.0, 0.3837], ["Ga", 0.6667, 0.3333, 0.3837], ["Ga", 0.8333, 0.6667, 0.3837], ["Ga", 0.8333, 0.1667, 0.3837], ["N", 0.1667, 0.6667, 0.3698], ["N", 0.3333, 1.0, 0.3698], ["N", 0.1667, 0.1667, 0.3698], ["N", 0.3333, 0.5, 0.3698], ["N", 0.5, 0.8333, 0.3698], ["N", 0.5, 0.3333, 0.3698], ["N", 0.6667, 0.6667, 0.3698], ["N", 0.8333, 1.0, 0.3698], ["N", 0.6667, 0.1667, 0.3698], ["N", 0.8333, 0.5, 0.3698], ["N", 0.0, 0.8333, 0.3698], ["N", 1.0, 0.3333, 0.3698], ["H", 0.3333, 1.0, 0.3477], ["H", 0.1667, 0.1667, 0.3477], ["H", 0.3333, 0.5, 0.3477], ["H", 0.5, 0.8333, 0.3477], ["H", 0.6667, 0.6667, 0.3477], ["H", 0.6667, 0.1667, 0.3477], ["H", 0.8333, 0.5, 0.3477], ["H", 0.0, 0.8333, 0.3477], ["H", 1.0, 0.3333, 0.3477], ["Ga", 0.9982, 0.5011, 0.9984], ["Ga", 0.1586, 0.8312, 0.9991], ["Ga", 0.9869, 0.0003, 0.001], ["Ga", 0.159, 0.3331, 0.9985], ["Ga", 0.331, 0.6702, 0.9982], ["Ga", 0.3259, 0.1646, 0.0016], ["Ga", 0.4966, 0.5073, 0.003], ["Ga", 0.6624, 0.8367, 0.997], ["Ga", 0.4964, 0.9988, 0.0004], ["Ga", 0.6592, 0.3397, 0.0011], ["Ga", 0.827, 0.6692, 0.998], ["Ga", 0.8281, 0.1732, 0.9997], ["N", 0.1624, 0.6674, 0.0138], ["N", 0.327, 0.9978, 0.0131], ["N", 0.1589, 0.1658, 0.0132], ["N", 0.324, 0.5008, 0.0134], ["N", 0.4955, 0.8329, 0.0145], ["N", 0.4931, 0.3341, 0.0153], ["N", 0.6657, 0.6738, 0.014], ["N", 0.8213, 0.0059, 0.0145], ["N", 0.6615, 0.1729, 0.0132], ["N", 0.8307, 0.5024, 0.0123], ["N", 0.9942, 0.8342, 0.0131], ["N", 0.9943, 0.3348, 0.0141], ["Ga", 0.1667, 0.6666, 0.0558], ["Ga", 0.3324, 0.9989, 0.0561], ["Ga", 0.1653, 0.1668, 0.0561], ["Ga", 0.331, 0.5005, 0.056], ["Ga", 0.4998, 0.8325, 0.056], ["Ga", 0.4995, 0.3333, 0.0572], ["Ga", 0.6677, 0.6691, 0.0561], ["Ga", 0.8304, 0.0003, 0.0563], ["Ga", 0.6664, 0.1673, 0.0562], ["Ga", 0.834, 0.5008, 0.0556], ["Ga", 0.9994, 0.833, 0.0558], ["Ga", 0.9992, 0.3336, 0.0561], ["N", 0.0, 0.5, 0.0703], ["N", 0.1667, 0.8333, 0.0703], ["N", 0.0, 0.0, 0.0703], ["N", 0.1667, 0.3333, 0.0703], ["N", 0.3333, 0.6667, 0.0703], ["N", 0.3333, 0.1667, 0.0703], ["N", 0.5, 0.5, 0.0703], ["N", 0.6667, 0.8333, 0.0703], ["N", 0.5, 0.0, 0.0703], ["N", 0.6667, 0.3333, 0.0703], ["N", 0.8333, 0.6667, 0.0703], ["N", 0.8333, 0.1667, 0.0703], ["Ga", 0.0, 0.5, 0.1128], ["Ga", 0.1667, 0.8333, 0.1128], ["Ga", 0.0, 0.0, 0.1128], ["Ga", 0.1667, 0.3333, 0.1128], ["Ga", 0.3333, 0.6667, 0.1128], ["Ga", 0.3333, 0.1667, 0.1128], ["Ga", 0.5, 0.5, 0.1128], ["Ga", 0.6667, 0.8333, 0.1128], ["Ga", 0.5, 0.0, 0.1128], ["Ga", 0.6667, 0.3333, 0.1128], ["Ga", 0.8333, 0.6667, 0.1128], ["Ga", 0.8333, 0.1667, 0.1128], ["N", 0.1667, 0.6667, 0.1267], ["N", 0.3333, 1.0, 0.1267], ["N", 0.1667, 0.1667, 0.1267], ["N", 0.3333, 0.5, 0.1267], ["N", 0.5, 0.8333, 0.1267], ["N", 0.5, 0.3333, 0.1267], ["N", 0.6667, 0.6667, 0.1267], ["N", 0.8333, 1.0, 0.1267], ["N", 0.6667, 0.1667, 0.1267], ["N", 0.8333, 0.5, 0.1267], ["N", 0.0, 0.8333, 0.1267], ["N", 1.0, 0.3333, 0.1267], ["Ga", 0.1667, 0.6667, 0.1692], ["Ga", 0.3333, 1.0, 0.1692], ["Ga", 0.1667, 0.1667, 0.1692], ["Ga", 0.3333, 0.5, 0.1692], ["Ga", 0.5, 0.8333, 0.1692], ["Ga", 0.5, 0.3333, 0.1692], ["Ga", 0.6667, 0.6667, 0.1692], ["Ga", 0.8333, 1.0, 0.1692], ["Ga", 0.6667, 0.1667, 0.1692], ["Ga", 0.8333, 0.5, 0.1692], ["Ga", 0.0, 0.8333, 0.1692], ["Ga", 1.0, 0.3333, 0.1692], ["N", 0.0, 0.5, 0.1831], ["N", 0.1667, 0.8333, 0.1831], ["N", 0.0, 0.0, 0.1831], ["N", 0.1667, 0.3333, 0.1831], ["N", 0.3333, 0.6667, 0.1831], ["N", 0.3333, 0.1667, 0.1831], ["N", 0.5, 0.5, 0.1831], ["N", 0.6667, 0.8333, 0.1831], ["N", 0.5, 0.0, 0.1831], ["N", 0.6667, 0.3333, 0.1831], ["N", 0.8333, 0.6667, 0.1831], ["N", 0.8333, 0.1667, 0.1831], ["Ga", 0.0, 0.5, 0.2256], ["Ga", 0.1667, 0.8333, 0.2256], ["Ga", 0.0, 0.0, 0.2256], ["Ga", 0.1667, 0.3333, 0.2256], ["Ga", 0.3333, 0.6667, 0.2256], ["Ga", 0.3333, 0.1667, 0.2256], ["Ga", 0.5, 0.5, 0.2256], ["Ga", 0.6667, 0.8333, 0.2256], ["Ga", 0.5, 0.0, 0.2256], ["Ga", 0.6667, 0.3333, 0.2256], ["Ga", 0.8333, 0.6667, 0.2256], ["Ga", 0.8333, 0.1667, 0.2256], ["N", 0.1667, 0.6667, 0.2395], ["N", 0.3333, 1.0, 0.2395], ["N", 0.1667, 0.1667, 0.2395], ["N", 0.3333, 0.5, 0.2395], ["N", 0.5, 0.8333, 0.2395], ["N", 0.5, 0.3333, 0.2395], ["N", 0.6667, 0.6667, 0.2395], ["N", 0.8333, 1.0, 0.2395], ["N", 0.6667, 0.1667, 0.2395], ["N", 0.8333, 0.5, 0.2395], ["N", 0.0, 0.8333, 0.2395], ["N", 1.0, 0.3333, 0.2395], ["H", 0.3333, 1.0, 0.2617], ["H", 0.1667, 0.1667, 0.2617], ["H", 0.3333, 0.5, 0.2617], ["H", 0.5, 0.8333, 0.2617], ["H", 0.6667, 0.6667, 0.2617], ["H", 0.6667, 0.1667, 0.2617], ["H", 0.8333, 0.5, 0.2617], ["H", 0.0, 0.8333, 0.2617], ["H", 1.0, 0.3333, 0.2617], ["N", 0.1625, 0.5472, 0.8516], ["O", 0.158, 0.9777, 0.6485], ["Hf", 0.4355, 0.8366, 0.6838], ["O", 0.6188, 0.254, 0.7878], ["Si", 0.9311, 0.9714, 0.9327], ["Si", 0.8011, 0.9032, 0.8511], ["O", 0.48, 0.4801, 0.9643], ["O", 0.893, 0.3134, 0.8263], ["O", 0.4202, 0.2659, 0.8168], ["O", 0.6143, 0.0185, 0.6898], ["Si", 0.4502, 0.3303, 0.7314], ["Si", 0.0543, 0.4477, 0.8236], ["N", 0.6137, 0.1608, 0.7333], ["Si", 0.9998, 0.3409, 0.9449], ["Si", 0.7282, 0.1422, 0.7103], ["O", 0.5006, 0.8057, 0.7995], ["Si", 0.8303, 0.1434, 0.8226], ["Si", 0.8746, 0.1649, 0.892], ["N", 0.0505, 0.5783, 0.8033], ["Si", 0.1645, 0.67, 0.9486], ["N", 0.4787, 0.5561, 0.8098], ["Si", 0.6793, 0.7709, 0.6842], ["Si", 0.4409, 0.5419, 0.7726], ["N", 0.0112, 0.3272, 0.9054], ["Si", 0.79, 0.6596, 0.9262], ["Si", 0.9045, 0.9518, 0.7881], ["O", 0.8503, 0.3969, 0.7597], ["N", 0.4033, 0.1973, 0.6452], ["N", 0.4109, 0.3334, 0.9161], ["Si", 0.4342, 0.0619, 0.728], ["Si", 0.3952, 0.3274, 0.6616], ["O", 0.1322, 0.8854, 0.8931], ["O", 0.8944, 0.6454, 0.7638], ["O", 0.0277, 0.832, 0.6932], ["O", 0.8162, 0.9201, 0.6935], ["O", 0.027, 0.6852, 0.86], ["O", 0.3995, 0.4023, 0.7548], ["Si", 0.1131, 0.9659, 0.8639], ["Hf", 0.6282, 0.1704, 0.9377], ["O", 0.133, 0.7915, 0.9589], ["O", 0.8814, 0.7577, 0.6442], ["O", 0.7859, 0.6302, 0.9597], ["Hf", 0.5331, 0.0329, 0.8782], ["N", 0.0102, 0.4793, 0.6531], ["Si", 0.3255, 0.0412, 0.661], ["O", 0.6448, 0.5738, 0.908], ["O", 0.3851, 0.8913, 0.7322], ["O", 0.3848, 0.1635, 0.7457], ["N", 0.1129, 0.6074, 0.746], ["O", 0.2483, 0.3344, 0.6514], ["N", 0.4049, 0.5795, 0.8957], ["N", 0.5073, 0.8644, 0.9075], ["O", 0.7266, 0.168, 0.8975], ["O", 0.2096, 0.4736, 0.7107], ["O", 0.5045, 0.4857, 0.6487], ["Si", 0.4851, 0.4791, 0.8964], ["Si", 0.5821, 0.2792, 0.8203], ["Hf", 0.2829, 0.1225, 0.9137], ["N", 0.8457, 0.0844, 0.8565], ["Si", 0.1783, 0.4928, 0.7441], ["O", 0.5717, 0.1785, 0.8456], ["Si", 0.0888, 0.2566, 0.786], ["O", 0.622, 0.4041, 0.74], ["Hf", 0.7617, 0.6867, 0.7431], ["O", 0.652, 0.7965, 0.6503], ["O", 0.3849, 0.9756, 0.7947], ["O", 0.9505, 0.9092, 0.8576], ["O", 0.8356, 0.2316, 0.957], ["N", 0.4082, 0.3544, 0.6978], ["O", 0.0803, 0.3363, 0.7568], ["Si", 0.4902, 0.8399, 0.9456], ["O", 0.0478, 0.9457, 0.794], ["O", 0.3439, 0.1856, 0.9611], ["Si", 0.9722, 0.558, 0.7696], ["N", 0.5108, 0.713, 0.6968], ["N", 0.8638, 0.9, 0.7522], ["N", 0.9291, 0.1185, 0.7957], ["O", 0.7198, 0.6639, 0.7009], ["Hf", 0.1796, 0.7316, 0.8334], ["O", 0.8633, 0.0486, 0.9142], ["Si", 0.1515, 0.6298, 0.664], ["N", 0.6488, 0.787, 0.8648], ["Si", 0.5333, 0.7476, 0.89], ["O", 0.2127, 0.1253, 0.8728], ["N", 0.4584, 0.098, 0.9081], ["O", 0.2002, 0.2045, 0.784], ["Si", 0.2076, 0.7653, 0.7294], ["N", 0.0368, 0.5041, 0.9567], ["O", 0.8559, 0.195, 0.6477], ["Hf", 0.2514, 0.0663, 0.7982], ["O", 0.8222, 0.2961, 0.6957], ["N", 0.315, 0.036, 0.6979], ["O", 0.404, 0.9559, 0.6483], ["O", 0.4108, 0.882, 0.8437], ["O", 0.6107, 0.3275, 0.9576], ["N", 0.2178, 0.7297, 0.6943], ["Si", 0.0437, 0.7138, 0.8944], ["N", 0.6026, 0.6793, 0.7656], ["Si", 0.5016, 0.4411, 0.8293], ["Si", 0.6818, 0.3077, 0.7558], ["O", 0.1077, 0.3006, 0.9597], ["O", 0.845, 0.1147, 0.726], ["O", 0.8997, 0.6202, 0.9103], ["O", 0.471, 0.4304, 0.8628], ["Si", 0.4954, 0.9406, 0.8119], ["O", 0.072, 0.0629, 0.7166], ["O", 0.3185, 0.5743, 0.7637], ["O", 0.1552, 0.6683, 0.9097], ["O", 0.7264, 0.3451, 0.6477], ["Si", 0.8991, 0.0031, 0.7226], ["N", 0.3095, 0.6492, 0.652], ["O", 0.0958, 0.0554, 0.9288], ["O", 0.1112, 0.7412, 0.6446], ["O", 0.6542, 0.4479, 0.8254], ["N", 0.7713, 0.8531, 0.8131], ["O", 0.1411, 0.3769, 0.8107], ["Si", 0.0304, 0.8203, 0.6588], ["O", 0.6064, 0.8046, 0.9584], ["O", 0.6639, 0.057, 0.8128], ["N", 0.5262, 0.9984, 0.9601], ["O", 0.1528, 0.8751, 0.74], ["O", 0.1922, 0.9384, 0.836], ["N", 0.3279, 0.7038, 0.9564], ["Hf", 0.1913, 0.5127, 0.8923], ["Si", 0.4665, 0.3431, 0.9507], ["Si", 0.6042, 0.7379, 0.8012], ["O", 0.8549, 0.8204, 0.9169], ["Si", 0.854, 0.3304, 0.6614], ["O", 0.8961, 0.9504, 0.9663], ["Si", 0.1427, 0.9655, 0.7127], ["Hf", 0.3583, 0.5249, 0.6829]]}, "structure_after_r2scan": {"lattice_angstrom": [[9.567, 5.524, 0.0], [-9.567, 5.524, 0.0], [0.0, 0.0, 46.047]], "sites_fractional": [["Ga", 0.006, 0.4975, 0.6113], ["Ga", 0.1712, 0.8266, 0.6052], ["Ga", 0.0092, 0.0002, 0.6036], ["Ga", 0.1813, 0.3366, 0.613], ["Ga", 0.3377, 0.6638, 0.6118], ["Ga", 0.3468, 0.1731, 0.6067], ["Ga", 0.5094, 0.5033, 0.609], ["Ga", 0.6719, 0.8303, 0.6121], ["Ga", 0.4964, 0.9977, 0.6101], ["Ga", 0.6749, 0.3353, 0.6107], ["Ga", 0.8408, 0.6722, 0.6084], ["Ga", 0.8393, 0.168, 0.61], ["N", 0.1726, 0.6611, 0.5946], ["N", 0.3345, 0.9988, 0.5941], ["N", 0.1749, 0.1703, 0.5958], ["N", 0.3408, 0.5014, 0.596], ["N", 0.5049, 0.834, 0.5977], ["N", 0.5135, 0.3403, 0.594], ["N", 0.6736, 0.6693, 0.5954], ["N", 0.8384, 0.9985, 0.597], ["N", 0.6666, 0.1623, 0.5963], ["N", 0.8429, 0.5054, 0.596], ["N", 0.0091, 0.8351, 0.5929], ["N", 0.0117, 0.3333, 0.5964], ["Ga", 0.1671, 0.664, 0.5527], ["Ga", 0.3341, 0.0, 0.5521], ["Ga", 0.1688, 0.1696, 0.5526], ["Ga", 0.3338, 0.5003, 0.5537], ["Ga", 0.5001, 0.8331, 0.5542], ["Ga", 0.5034, 0.3358, 0.5525], ["Ga", 0.6671, 0.6668, 0.5531], ["Ga", 0.8319, 0.9996, 0.5532], ["Ga", 0.666, 0.1661, 0.5536], ["Ga", 0.8348, 0.5005, 0.5536], ["Ga", 0.0006, 0.8323, 0.5512], ["Ga", 0.0027, 0.3342, 0.5539], ["N", 0.0, 0.5, 0.539], ["N", 0.1667, 0.8333, 0.539], ["N", 0.0, 0.0, 0.539], ["N", 0.1667, 0.3333, 0.539], ["N", 0.3333, 0.6667, 0.539], ["N", 0.3333, 0.1667, 0.539], ["N", 0.5, 0.5, 0.539], ["N", 0.6667, 0.8333, 0.539], ["N", 0.5, 0.0, 0.539], ["N", 0.6667, 0.3333, 0.539], ["N", 0.8333, 0.6667, 0.539], ["N", 0.8333, 0.1667, 0.539], ["Ga", 0.0, 0.5, 0.4965], ["Ga", 0.1667, 0.8333, 0.4965], ["Ga", 0.0, 0.0, 0.4965], ["Ga", 0.1667, 0.3333, 0.4965], ["Ga", 0.3333, 0.6667, 0.4965], ["Ga", 0.3333, 0.1667, 0.4965], ["Ga", 0.5, 0.5, 0.4965], ["Ga", 0.6667, 0.8333, 0.4965], ["Ga", 0.5, 0.0, 0.4965], ["Ga", 0.6667, 0.3333, 0.4965], ["Ga", 0.8333, 0.6667, 0.4965], ["Ga", 0.8333, 0.1667, 0.4965], ["N", 0.1667, 0.6667, 0.4826], ["N", 0.3333, 1.0, 0.4826], ["N", 0.1667, 0.1667, 0.4826], ["N", 0.3333, 0.5, 0.4826], ["N", 0.5, 0.8333, 0.4826], ["N", 0.5, 0.3333, 0.4826], ["N", 0.6667, 0.6667, 0.4826], ["N", 0.8333, 1.0, 0.4826], ["N", 0.6667, 0.1667, 0.4826], ["N", 0.8333, 0.5, 0.4826], ["N", 0.0, 0.8333, 0.4826], ["N", 1.0, 0.3333, 0.4826], ["Ga", 0.1667, 0.6667, 0.4401], ["Ga", 0.3333, 1.0, 0.4401], ["Ga", 0.1667, 0.1667, 0.4401], ["Ga", 0.3333, 0.5, 0.4401], ["Ga", 0.5, 0.8333, 0.4401], ["Ga", 0.5, 0.3333, 0.4401], ["Ga", 0.6667, 0.6667, 0.4401], ["Ga", 0.8333, 1.0, 0.4401], ["Ga", 0.6667, 0.1667, 0.4401], ["Ga", 0.8333, 0.5, 0.4401], ["Ga", 0.0, 0.8333, 0.4401], ["Ga", 1.0, 0.3333, 0.4401], ["N", 0.0, 0.5, 0.4262], ["N", 0.1667, 0.8333, 0.4262], ["N", 0.0, 0.0, 0.4262], ["N", 0.1667, 0.3333, 0.4262], ["N", 0.3333, 0.6667, 0.4262], ["N", 0.3333, 0.1667, 0.4262], ["N", 0.5, 0.5, 0.4262], ["N", 0.6667, 0.8333, 0.4262], ["N", 0.5, 0.0, 0.4262], ["N", 0.6667, 0.3333, 0.4262], ["N", 0.8333, 0.6667, 0.4262], ["N", 0.8333, 0.1667, 0.4262], ["Ga", 0.0, 0.5, 0.3837], ["Ga", 0.1667, 0.8333, 0.3837], ["Ga", 0.0, 0.0, 0.3837], ["Ga", 0.1667, 0.3333, 0.3837], ["Ga", 0.3333, 0.6667, 0.3837], ["Ga", 0.3333, 0.1667, 0.3837], ["Ga", 0.5, 0.5, 0.3837], ["Ga", 0.6667, 0.8333, 0.3837], ["Ga", 0.5, 0.0, 0.3837], ["Ga", 0.6667, 0.3333, 0.3837], ["Ga", 0.8333, 0.6667, 0.3837], ["Ga", 0.8333, 0.1667, 0.3837], ["N", 0.1667, 0.6667, 0.3698], ["N", 0.3333, 1.0, 0.3698], ["N", 0.1667, 0.1667, 0.3698], ["N", 0.3333, 0.5, 0.3698], ["N", 0.5, 0.8333, 0.3698], ["N", 0.5, 0.3333, 0.3698], ["N", 0.6667, 0.6667, 0.3698], ["N", 0.8333, 1.0, 0.3698], ["N", 0.6667, 0.1667, 0.3698], ["N", 0.8333, 0.5, 0.3698], ["N", 0.0, 0.8333, 0.3698], ["N", 1.0, 0.3333, 0.3698], ["H", 0.3333, 1.0, 0.3477], ["H", 0.1667, 0.1667, 0.3477], ["H", 0.3333, 0.5, 0.3477], ["H", 0.5, 0.8333, 0.3477], ["H", 0.6667, 0.6667, 0.3477], ["H", 0.6667, 0.1667, 0.3477], ["H", 0.8333, 0.5, 0.3477], ["H", 0.0, 0.8333, 0.3477], ["H", 1.0, 0.3333, 0.3477], ["Ga", 0.9978, 0.4987, 0.9988], ["Ga", 0.1573, 0.8285, 0.9994], ["Ga", 0.9852, 0.9974, 0.0011], ["Ga", 0.1576, 0.3303, 0.9989], ["Ga", 0.3299, 0.6687, 0.9986], ["Ga", 0.3248, 0.1619, 0.0019], ["Ga", 0.495, 0.5043, 0.0029], ["Ga", 0.6618, 0.8341, 0.9973], ["Ga", 0.4958, 0.996, 0.0005], ["Ga", 0.6581, 0.3372, 0.0011], ["Ga", 0.8257, 0.6668, 0.998], ["Ga", 0.827, 0.1715, 0.9999], ["N", 0.1614, 0.6652, 0.0141], ["N", 0.3262, 0.9952, 0.0133], ["N", 0.1577, 0.1633, 0.0133], ["N", 0.323, 0.4988, 0.0134], ["N", 0.4949, 0.8305, 0.0148], ["N", 0.4922, 0.3318, 0.0154], ["N", 0.6644, 0.6708, 0.014], ["N", 0.8203, 0.0041, 0.0147], ["N", 0.6606, 0.171, 0.0135], ["N", 0.8299, 0.5004, 0.0124], ["N", 0.9931, 0.8318, 0.0132], ["N", 0.9937, 0.3329, 0.0145], ["Ga", 0.1665, 0.6664, 0.056], ["Ga", 0.3323, 0.9984, 0.0561], ["Ga", 0.165, 0.1665, 0.0561], ["Ga", 0.331, 0.5003, 0.056], ["Ga", 0.4997, 0.8323, 0.0561], ["Ga", 0.4995, 0.3332, 0.0572], ["Ga", 0.6675, 0.6687, 0.056], ["Ga", 0.8302, 0.0002, 0.0564], ["Ga", 0.6663, 0.1671, 0.0562], ["Ga", 0.8338, 0.5006, 0.0556], ["Ga", 0.9991, 0.8325, 0.0558], ["Ga", 0.9991, 0.3334, 0.0563], ["N", 0.0, 0.5, 0.0703], ["N", 0.1667, 0.8333, 0.0703], ["N", 0.0, 0.0, 0.0703], ["N", 0.1667, 0.3333, 0.0703], ["N", 0.3333, 0.6667, 0.0703], ["N", 0.3333, 0.1667, 0.0703], ["N", 0.5, 0.5, 0.0703], ["N", 0.6667, 0.8333, 0.0703], ["N", 0.5, 0.0, 0.0703], ["N", 0.6667, 0.3333, 0.0703], ["N", 0.8333, 0.6667, 0.0703], ["N", 0.8333, 0.1667, 0.0703], ["Ga", 0.0, 0.5, 0.1128], ["Ga", 0.1667, 0.8333, 0.1128], ["Ga", 0.0, 0.0, 0.1128], ["Ga", 0.1667, 0.3333, 0.1128], ["Ga", 0.3333, 0.6667, 0.1128], ["Ga", 0.3333, 0.1667, 0.1128], ["Ga", 0.5, 0.5, 0.1128], ["Ga", 0.6667, 0.8333, 0.1128], ["Ga", 0.5, 0.0, 0.1128], ["Ga", 0.6667, 0.3333, 0.1128], ["Ga", 0.8333, 0.6667, 0.1128], ["Ga", 0.8333, 0.1667, 0.1128], ["N", 0.1667, 0.6667, 0.1267], ["N", 0.3333, 1.0, 0.1267], ["N", 0.1667, 0.1667, 0.1267], ["N", 0.3333, 0.5, 0.1267], ["N", 0.5, 0.8333, 0.1267], ["N", 0.5, 0.3333, 0.1267], ["N", 0.6667, 0.6667, 0.1267], ["N", 0.8333, 1.0, 0.1267], ["N", 0.6667, 0.1667, 0.1267], ["N", 0.8333, 0.5, 0.1267], ["N", 0.0, 0.8333, 0.1267], ["N", 1.0, 0.3333, 0.1267], ["Ga", 0.1667, 0.6667, 0.1692], ["Ga", 0.3333, 1.0, 0.1692], ["Ga", 0.1667, 0.1667, 0.1692], ["Ga", 0.3333, 0.5, 0.1692], ["Ga", 0.5, 0.8333, 0.1692], ["Ga", 0.5, 0.3333, 0.1692], ["Ga", 0.6667, 0.6667, 0.1692], ["Ga", 0.8333, 1.0, 0.1692], ["Ga", 0.6667, 0.1667, 0.1692], ["Ga", 0.8333, 0.5, 0.1692], ["Ga", 0.0, 0.8333, 0.1692], ["Ga", 1.0, 0.3333, 0.1692], ["N", 0.0, 0.5, 0.1831], ["N", 0.1667, 0.8333, 0.1831], ["N", 0.0, 0.0, 0.1831], ["N", 0.1667, 0.3333, 0.1831], ["N", 0.3333, 0.6667, 0.1831], ["N", 0.3333, 0.1667, 0.1831], ["N", 0.5, 0.5, 0.1831], ["N", 0.6667, 0.8333, 0.1831], ["N", 0.5, 0.0, 0.1831], ["N", 0.6667, 0.3333, 0.1831], ["N", 0.8333, 0.6667, 0.1831], ["N", 0.8333, 0.1667, 0.1831], ["Ga", 0.0, 0.5, 0.2256], ["Ga", 0.1667, 0.8333, 0.2256], ["Ga", 0.0, 0.0, 0.2256], ["Ga", 0.1667, 0.3333, 0.2256], ["Ga", 0.3333, 0.6667, 0.2256], ["Ga", 0.3333, 0.1667, 0.2256], ["Ga", 0.5, 0.5, 0.2256], ["Ga", 0.6667, 0.8333, 0.2256], ["Ga", 0.5, 0.0, 0.2256], ["Ga", 0.6667, 0.3333, 0.2256], ["Ga", 0.8333, 0.6667, 0.2256], ["Ga", 0.8333, 0.1667, 0.2256], ["N", 0.1667, 0.6667, 0.2395], ["N", 0.3333, 1.0, 0.2395], ["N", 0.1667, 0.1667, 0.2395], ["N", 0.3333, 0.5, 0.2395], ["N", 0.5, 0.8333, 0.2395], ["N", 0.5, 0.3333, 0.2395], ["N", 0.6667, 0.6667, 0.2395], ["N", 0.8333, 1.0, 0.2395], ["N", 0.6667, 0.1667, 0.2395], ["N", 0.8333, 0.5, 0.2395], ["N", 0.0, 0.8333, 0.2395], ["N", 1.0, 0.3333, 0.2395], ["H", 0.3333, 1.0, 0.2617], ["H", 0.1667, 0.1667, 0.2617], ["H", 0.3333, 0.5, 0.2617], ["H", 0.5, 0.8333, 0.2617], ["H", 0.6667, 0.6667, 0.2617], ["H", 0.6667, 0.1667, 0.2617], ["H", 0.8333, 0.5, 0.2617], ["H", 0.0, 0.8333, 0.2617], ["H", 1.0, 0.3333, 0.2617], ["N", 0.1597, 0.547, 0.8526], ["O", 0.1585, 0.9801, 0.6495], ["Hf", 0.4358, 0.839, 0.6849], ["O", 0.6195, 0.2541, 0.7889], ["Si", 0.9278, 0.963, 0.9334], ["Si", 0.7981, 0.8975, 0.8514], ["O", 0.475, 0.4711, 0.9645], ["O", 0.8906, 0.3106, 0.8282], ["O", 0.4163, 0.2625, 0.8171], ["O", 0.6125, 0.021, 0.691], ["Si", 0.4488, 0.3319, 0.7323], ["Si", 0.0514, 0.4452, 0.8247], ["N", 0.6133, 0.1631, 0.7344], ["Si", 0.9972, 0.3361, 0.9451], ["Si", 0.7278, 0.1448, 0.7113], ["O", 0.5012, 0.8046, 0.8002], ["Si", 0.8282, 0.1408, 0.8238], ["Si", 0.8734, 0.1592, 0.8925], ["N", 0.0478, 0.5746, 0.8041], ["Si", 0.1623, 0.6657, 0.9486], ["N", 0.4755, 0.5539, 0.8106], ["Si", 0.6779, 0.772, 0.6847], ["Si", 0.4389, 0.5408, 0.7733], ["N", 0.0085, 0.3231, 0.906], ["Si", 0.7858, 0.6523, 0.9263], ["Si", 0.9016, 0.951, 0.7886], ["O", 0.849, 0.3985, 0.7606], ["N", 0.404, 0.1999, 0.6461], ["N", 0.4071, 0.3244, 0.9163], ["Si", 0.4345, 0.0645, 0.7286], ["Si", 0.3969, 0.3309, 0.6623], ["O", 0.1321, 0.8816, 0.8932], ["O", 0.8921, 0.6469, 0.7652], ["O", 0.0273, 0.8341, 0.6939], ["O", 0.8144, 0.9217, 0.6941], ["O", 0.0248, 0.6828, 0.8601], ["O", 0.3941, 0.4004, 0.7555], ["Si", 0.1095, 0.9619, 0.8641], ["Hf", 0.6262, 0.1646, 0.9377], ["O", 0.1306, 0.7862, 0.9595], ["O", 0.882, 0.76, 0.6448], ["O", 0.7825, 0.6228, 0.96], ["Hf", 0.5322, 0.0286, 0.8783], ["N", 0.0099, 0.4804, 0.6539], ["Si", 0.3263, 0.044, 0.6619], ["O", 0.6415, 0.5607, 0.9083], ["O", 0.3842, 0.8936, 0.7326], ["O", 0.3841, 0.1647, 0.7466], ["N", 0.1123, 0.6106, 0.7472], ["O", 0.2497, 0.3379, 0.652], ["N", 0.4024, 0.5732, 0.897], ["N", 0.5064, 0.8585, 0.9079], ["O", 0.7246, 0.1607, 0.8983], ["O", 0.2113, 0.4766, 0.7123], ["O", 0.5068, 0.4886, 0.6493], ["Si", 0.4809, 0.4709, 0.8968], ["Si", 0.5788, 0.2771, 0.8212], ["Hf", 0.2789, 0.1127, 0.9141], ["N", 0.8437, 0.0786, 0.8574], ["Si", 0.177, 0.4954, 0.7456], ["O", 0.5672, 0.1773, 0.8467], ["Si", 0.086, 0.2561, 0.7871], ["O", 0.6197, 0.4062, 0.7415], ["Hf", 0.7606, 0.6869, 0.7435], ["O", 0.65, 0.8004, 0.6509], ["O", 0.3836, 0.9735, 0.7952], ["O", 0.9458, 0.9019, 0.859], ["O", 0.8333, 0.2288, 0.9578], ["N", 0.4084, 0.358, 0.6985], ["O", 0.0776, 0.3404, 0.7586], ["Si", 0.4885, 0.8343, 0.9457], ["O", 0.0445, 0.9445, 0.7947], ["O", 0.3424, 0.1784, 0.9615], ["Si", 0.9702, 0.5591, 0.7706], ["N", 0.51, 0.7142, 0.6979], ["N", 0.8602, 0.8994, 0.7527], ["N", 0.9261, 0.1172, 0.7967], ["O", 0.7184, 0.665, 0.7011], ["Hf", 0.1783, 0.7302, 0.8335], ["O", 0.8673, 0.048, 0.9156], ["Si", 0.1511, 0.6318, 0.6647], ["N", 0.6453, 0.7799, 0.865], ["Si", 0.5286, 0.7408, 0.8898], ["O", 0.2052, 0.1209, 0.8739], ["N", 0.4551, 0.088, 0.9086], ["O", 0.1967, 0.2034, 0.7846], ["Si", 0.2059, 0.7672, 0.7301], ["N", 0.0359, 0.5, 0.9573], ["O", 0.8545, 0.1953, 0.6486], ["Hf", 0.2482, 0.0641, 0.7978], ["O", 0.8218, 0.2982, 0.6964], ["N", 0.314, 0.0385, 0.6987], ["O", 0.4055, 0.9593, 0.6492], ["O", 0.4067, 0.8776, 0.8442], ["O", 0.608, 0.3202, 0.9582], ["N", 0.2166, 0.7299, 0.6952], ["Si", 0.0423, 0.7098, 0.8944], ["N", 0.6019, 0.6754, 0.7666], ["Si", 0.4962, 0.437, 0.8297], ["Si", 0.6808, 0.3099, 0.7569], ["O", 0.1039, 0.2951, 0.9604], ["O", 0.8435, 0.116, 0.727], ["O", 0.9001, 0.618, 0.911], ["O", 0.4616, 0.4222, 0.8632], ["Si", 0.4931, 0.9376, 0.8125], ["O", 0.0701, 0.0644, 0.7176], ["O", 0.3173, 0.5756, 0.7652], ["O", 0.1524, 0.6629, 0.9099], ["O", 0.7258, 0.3462, 0.6483], ["Si", 0.8969, 0.0037, 0.7233], ["N", 0.3091, 0.6511, 0.6529], ["O", 0.0934, 0.0402, 0.9309], ["O", 0.111, 0.7432, 0.6455], ["O", 0.6496, 0.4451, 0.8268], ["N", 0.77, 0.8503, 0.8137], ["O", 0.1381, 0.3722, 0.8127], ["Si", 0.0309, 0.8232, 0.6595], ["O", 0.6016, 0.7962, 0.9592], ["O", 0.6605, 0.0546, 0.8151], ["N", 0.528, 0.9941, 0.9606], ["O", 0.1527, 0.8785, 0.741], ["O", 0.1905, 0.9375, 0.8363], ["N", 0.3255, 0.7007, 0.957], ["Hf", 0.1888, 0.507, 0.8928], ["Si", 0.4637, 0.3355, 0.9506], ["Si", 0.603, 0.7351, 0.802], ["O", 0.8451, 0.8127, 0.9175], ["Si", 0.8534, 0.3314, 0.6621], ["O", 0.8905, 0.9411, 0.967], ["Si", 0.1417, 0.9681, 0.7134], ["Hf", 0.3561, 0.5258, 0.684]]}, "definitions": "The barrier for holes is the channel's valence edge less the insulator's, and that for electrons is the insulator's conduction edge less the channel's. By our own rule, the glass's valence edge passes over one filled level for every 20 anions, which in oxides usually puts it 0.2 to 0.7 eV under the highest, and with nitrogen can put it further. Its conduction edge passes over up to as many empty levels that are spread over fewer than ten atoms.", "run_times": ["r²SCAN and HSE06 on the channel's crystal (4 atoms): 11 s on 16 vCPUs (Intel Xeon).", "melt, quench and vibrations of the glass with PET-MAD, 6 runs (115 atoms): 1,674 to 1,772 s each on 4 vCPUs (AMD EPYC).", "r²SCAN relaxation of the glass in the DFT code, 6 runs (115 atoms): 163 to 928 s each on 16 vCPUs (AMD EPYC, Intel Xeon).", "levels of the glass in the DFT code, once with HSE06 and twice with dielectric-dependent PBE0, 6 runs (115 atoms): 235 to 730 s each on 16 vCPUs (AMD EPYC, Intel Xeon).", "melt and quench of the insulator on the channel with PET-MAD, 10 runs (299 atoms): 1,340 to 2,861 s each on 16 vCPUs (AMD EPYC).", "r²SCAN relaxation of the stack in the DFT code, 10 runs (389 atoms): 364 to 1,131 s each on 16 vCPUs (AMD EPYC, Intel Xeon)."]}